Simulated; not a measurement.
{"formula": "CsHF2", "space_group": "I4/mcm", "property": "Seebeck coefficient against doping and temperature", "of": {"carriers": "holes"}, "method": {"name": "Boltzmann equation at a constant relaxation time, on r²SCAN's bands with spin–orbit coupling", "program": "The DFT code and BoltzTraP2 26.3.1", "known_error": "In our only tests with gaps over 1 eV in r²SCAN, on three oxides and TiCoSb, whose gaps reach 2.2 eV, it fell short of all 14 measured coefficients, typically by a third."}, "notes": ["BoltzTraP2 interpolated the bands from 78 k-points that symmetry leaves distinct, and misses further points near the edges by about 1 meV.", "Each mass is that of one parabolic band with as many holes and the same conductivity or Seebeck coefficient.", "The values without an axis are for grains of all orientations side by side.", "While one sign of carrier conducts, the coefficient depends on how the relaxation time changes with energy, and not on its length. The second set of values has scattering in proportion to the density of states, which in doped crystals missed measurements by more, nearly always falling short, and sometimes had the wrong sign.", "Doping only moves the Fermi level in the static crystal's bands, which is crude at 10²¹ per cm³. Phonon drag and polarons are left out, and whether the crystal can be so doped or so heated isn't calculated.", "The remaining notes are on the crystal's structure and ground state.", "The gap of a halide in r²SCAN is typically 25 to 35% too narrow, by our tests."], "caution": "Some of these results are doubtful; see the notes after them.", "structure": {"cell": {"a": 6.116, "c": 7.815}, "sites": [["Cs", "4a", 0, 0, 0.25], ["H", "4d", 0, 0.5, 0], ["F", "8h", 0.1316, 0.6316, 0]], "relaxed_in": "r²SCAN", "starting_structure": "a calculated one from the Materials Project"}, "values": {"net_doping_per_cm3": [1e+18, 1e+19, 1e+20, 1e+21], "seebeck_coefficient_microvolt_per_K": {"300 K": [701, 504, 314, 164], "600 K": [839, 640, 443, 254], "900 K": [894, 695, 497, 301]}, "seebeck_coefficient_with_scattering_by_density_of_states_microvolt_per_K": {"300 K": [587, 390, 199, 49], "600 K": [725, 527, 330, 146], "900 K": [803, 604, 407, 214]}, "seebeck_coefficient_by_axis_microvolt_per_K": {"a": {"300 K": [700, 503, 311, 155], "600 K": [834, 636, 439, 250], "900 K": [895, 697, 499, 304]}, "c": {"300 K": [704, 507, 319, 182], "600 K": [847, 649, 451, 261], "900 K": [890, 691, 493, 296]}}, "conductivity_over_relaxation_time_1e18_per_ohm_m_s": {"300 K": [0.0056, 0.056, 0.54, 4.5], "600 K": [0.0032, 0.032, 0.32, 3.0], "900 K": [0.0022, 0.022, 0.22, 2.1]}, "conductivity_over_relaxation_time_by_axis_1e18_per_ohm_m_s": {"a": {"300 K": [0.0058, 0.058, 0.57, 4.6], "600 K": [0.0032, 0.032, 0.32, 2.9], "900 K": [0.0022, 0.022, 0.22, 2.1]}, "c": {"300 K": [0.0052, 0.052, 0.5, 4.1], "600 K": [0.0033, 0.032, 0.32, 3.0], "900 K": [0.0023, 0.023, 0.22, 2.2]}}, "fermi_level_below_the_valence_band_top_eV": {"300 K": [-0.14, -0.08, -0.02, 0.06], "600 K": [-0.37, -0.25, -0.13, -0.01], "900 K": [-0.63, -0.45, -0.27, -0.09]}, "conductivity_mass_in_electron_masses": {"300 K": [5.0, 5.0, 5.2, 6.3], "600 K": [8.7, 8.7, 8.8, 9.5], "900 K": [13, 13, 13, 13]}, "seebeck_mass_in_electron_masses": {"300 K": [5.0, 5.0, 5.3, 6.9], "600 K": [7.2, 7.2, 7.3, 7.6], "900 K": [7.4, 7.4, 7.4, 7.4]}, "highest_power_factor_over_relaxation_time_1e10_W_per_m_K2_s": {"300 K": 12, "600 K": 19, "900 K": 19}, "doping_at_that_power_factor_per_cm3": {"300 K": 1e+21, "600 K": 1e+21, "900 K": 1e+21}, "seebeck_coefficient_at_that_power_factor_microvolt_per_K": {"300 K": 164, "600 K": 254, "900 K": 301}, "gap_of_these_bands_eV": 7.3}, "ground_state": {"method": "r²SCAN", "program": "dft", "energy_above_hull_meV_per_atom": 0, "magnetic_order": "none"}, "notes_on_the_results": {"notes": ["The bands have a gap of 7.30 eV, against a gap of 7.33 eV without spin–orbit coupling.", "Within 0.3 eV of their top, the valence bands have maxima at Γ (one valley), at Γ (one valley, 0.09 eV lower), at the zone-boundary point k = (0.5, 0.5, 0) (2 valleys, 0.12 eV lower), at Γ (one valley, 0.20 eV lower) and further off at other points. Here k is in the reciprocal axes of the conventional cell. Valleys with a barrier of under 15 meV between them count as one.", "The highest power factor is sought among the dopings of 10¹⁷ to 10²¹ per cm³ that give the coefficient the carriers' own sign, and leave the Fermi level within 0.5 eV of the gap. At 300, 600 and 900 K it is still rising at one of those limits."]}, "run_times": {"this_property": ["r²SCAN+SOC single point with band energies, 2 runs (8 atoms, 75 k-points): 6 s (bands at 40 k-points) and 7 s (bands at 39 k-points) on 16 vCPUs (AMD EPYC).", "r²SCAN+SOC single point with band energies (8 atoms, 75 k-points, bands at 19 k-points): 10 s on 4 vCPUs (AMD EPYC).", "BoltzTraP2, band interpolation and Boltzmann transport (8 atoms, 11 bands, 78 irreducible k-points): 9 s on 4 vCPUs (Intel Xeon).", "BoltzTraP2, band interpolation and search for valleys (8 atoms, 11 bands, 78 irreducible k-points): 3 s on 4 vCPUs (AMD EPYC).", "Together these used 4.9 vCPU-minutes."]}}